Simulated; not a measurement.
{"formula": "Y2CP", "space_group": "P1", "property": "relaxed structure and formation energy", "method": {"name": "r²SCAN", "program": "dft", "known_error": "On compounds other than oxides and halides in our tests, it missed measured formation enthalpies by 0.06 eV per atom and volumes by 1.6% on average. Its competing phases and elements may have used any of our builds. Put on one zero, their energies agreed within 0.13 meV per atom in nine of ten, but about one magnetic run in fifty ended in another state."}, "notes": ["A learned potential took the relaxation's first steps, and DFT finished it. No distortion of lower symmetry was looked for, except any that an order of spins or orbitals brings, so the crystal may be unstable against one.", "The hull is built from a list of measured and predicted phases of these elements, in the same method. Most of those were relaxed by a learned potential and then loosely by DFT, which in a few left the potential's cell as it was.", "In our tests the cohesive energies of 22 transition metals missed by 0.4 eV per atom on average, and a compound carries its elements' errors in proportion.", "The states at the Fermi level are averaged over about 0.1 eV.", "A label such as Y1 counts that element's sites, in the structure's order.", "Our list of phases has no other structure of this formula, so none was compared."], "structure": {"cell": {"a": 8.425, "b": 8.39, "c": 8.582, "alpha": 90.07, "beta": 89.93, "gamma": 90.24}, "sites": [["Y", "1a", 0, 0, 0], ["Y", "1a", 0.0104, 0.098, 0.4317], ["Y", "1a", 0.1283, 0.3316, 0.7684], ["Y", "1a", 0.1432, 0.7499, 0.6785], ["Y", "1a", 0.2154, 0.3536, 0.1402], ["Y", "1a", 0.2374, 0.7288, 0.249], ["Y", "1a", 0.3694, 0.9872, 0.911], ["Y", "1a", 0.3855, 0.0788, 0.5415], ["Y", "1a", 0.4658, 0.6196, 0.9151], ["Y", "1a", 0.4998, 0.511, 0.5393], ["Y", "1a", 0.6116, 0.8545, 0.2869], ["Y", "1a", 0.6503, 0.2383, 0.1407], ["Y", "1a", 0.7327, 0.854, 0.6589], ["Y", "1a", 0.7627, 0.2317, 0.7704], ["Y", "1a", 0.8794, 0.4742, 0.3949], ["Y", "1a", 0.8979, 0.5943, 0.021], ["C", "1a", 0.1485, 0.0426, 0.6907], ["C", "1a", 0.1803, 0.7576, 0.9652], ["C", "1a", 0.1824, 0.5889, 0.9847], ["C", "1a", 0.4402, 0.7739, 0.6779], ["C", "1a", 0.4717, 0.7979, 0.5176], ["C", "1a", 0.9272, 0.2864, 0.0075], ["C", "1a", 0.9276, 0.3269, 0.1658], ["C", "1a", 0.981, 0.0462, 0.7102], ["P", "1a", 0.1944, 0.4278, 0.4651], ["P", "1a", 0.3092, 0.0518, 0.2252], ["P", "1a", 0.4488, 0.3003, 0.8386], ["P", "1a", 0.5593, 0.5416, 0.2144], ["P", "1a", 0.6875, 0.1737, 0.4579], ["P", "1a", 0.6858, 0.9244, 0.9754], ["P", "1a", 0.826, 0.5506, 0.7088], ["P", "1a", 0.9326, 0.7974, 0.3359]], "relaxed_in": "r²SCAN", "before_relaxation": {"source": "a guess, made by putting other elements into another crystal's structure, and relaxing or resizing it with learned potentials", "space_group": "P1", "cell": {"a": 8.402, "b": 8.412, "c": 8.546, "alpha": 90.18, "beta": 90.1, "gamma": 90.25}, "sites": [["Y", "1a", 0, 0, 0], ["Y", "1a", 0.0055, 0.1066, 0.4252], ["Y", "1a", 0.1205, 0.3345, 0.7687], ["Y", "1a", 0.1343, 0.7555, 0.6739], ["Y", "1a", 0.2146, 0.3601, 0.1385], ["Y", "1a", 0.2388, 0.734, 0.2553], ["Y", "1a", 0.368, 0.99, 0.9096], ["Y", "1a", 0.3791, 0.0825, 0.5453], ["Y", "1a", 0.461, 0.6253, 0.9154], ["Y", "1a", 0.4982, 0.5152, 0.5408], ["Y", "1a", 0.6079, 0.8608, 0.2885], ["Y", "1a", 0.6474, 0.2419, 0.1405], ["Y", "1a", 0.7304, 0.863, 0.6587], ["Y", "1a", 0.7566, 0.2323, 0.772], ["Y", "1a", 0.8769, 0.4753, 0.3965], ["Y", "1a", 0.8928, 0.5955, 0.024], ["C", "1a", 0.1401, 0.0479, 0.691], ["C", "1a", 0.1653, 0.759, 0.9663], ["C", "1a", 0.1789, 0.5948, 0.9904], ["C", "1a", 0.4341, 0.7803, 0.6775], ["C", "1a", 0.459, 0.8013, 0.5173], ["C", "1a", 0.9209, 0.2905, 0.0069], ["C", "1a", 0.9265, 0.3236, 0.1669], ["C", "1a", 0.9749, 0.0345, 0.7077], ["P", "1a", 0.1942, 0.4333, 0.4668], ["P", "1a", 0.3026, 0.0569, 0.224], ["P", "1a", 0.4433, 0.3043, 0.8389], ["P", "1a", 0.5599, 0.5433, 0.2166], ["P", "1a", 0.6816, 0.175, 0.457], ["P", "1a", 0.683, 0.9268, 0.9782], ["P", "1a", 0.8188, 0.5547, 0.7106], ["P", "1a", 0.9319, 0.7989, 0.3415]]}}, "values": {"formation_energy_eV_per_atom": -1.091, "energy_above_hull_meV_per_atom": 74, "cohesive_energy_eV_per_atom": 5.9, "band_gap_eV": 0.0, "states_at_fermi_level_per_eV_per_atom": 0.19, "unenhanced_sommerfeld_coefficient_mJ_per_K2_per_mol_of_atoms": 0.44, "density_g_per_cm3": 4.83, "volume_Å3_per_atom": 18.96, "magnetic_order": "none", "dimensions_of_bonding": 3, "is_polar": true, "nearest_neighbours_Å": {"C–C": 1.4, "Y–C": 2.35, "Y–P": 2.7}, "neighbours": {"Y1": "3 C (1 at 2.48, 1 at 2.52 and 1 at 2.56 Å), 3 P (1 at 2.73, 1 at 3.27 and 1 at 3.39 Å) and 10 Y at 3.21 to 3.89 Å [2 more C at 2.95 to 3.15 Å]", "Y2": "3 C (1 at 2.44, 1 at 2.55 and 1 at 3.07 Å), 4 P at 2.73 to 3.18 Å and 8 Y at 3.30 to 3.79 Å", "Y3": "4 C at 2.52 to 2.88 Å, 3 P (2 at 2.78 and 1 at 3.19 Å) and 8 Y at 3.19 to 3.75 Å", "Y4": "6 C (3 at 2.46 to 2.51 and 3 at 2.85 to 3.12 Å), 3 P (1 at 3.16, 1 at 3.29 and 1 at 3.46 Å) and 10 Y at 3.40 to 3.82 Å", "Y5": "3 C (1 at 2.40, 1 at 2.44 and 1 at 2.74 Å, the nearest two 90° apart), 4 P (2 at 2.75 to 2.86 and 2 at 3.28 to 3.35 Å) and 9 Y at 3.28 to 3.88 Å", "Y6": "3 C (1 at 2.50, 1 at 2.59 and 1 at 3.09 Å), 4 P (1 at 2.74, 1 at 2.78 and 2 at 3.15 Å) and 8 Y at 3.29 to 3.81 Å", "Y7": "3 C (1 at 2.54, 1 at 2.70 and 1 at 2.75 Å), 3 P (2 at 2.78 and 1 at 2.80 Å) and 4 Y at 3.19 to 3.40 Å [distorted YC₃P₃ trigonal prism]", "Y8": "3 C (1 at 2.39, 1 at 2.48 and 1 at 2.85 Å), 4 P (2 at 2.76 to 2.80 and 2 at 3.20 to 3.41 Å) and 6 Y at 3.27 to 3.63 Å", "Y9": "3 C (1 at 2.42, 1 at 2.47 and 1 at 2.71 Å), 4 P (2 at 2.76 to 2.77 and 2 at 3.19 to 3.56 Å) and 7 Y at 3.19 to 3.76 Å", "Y10": "2 C at 2.43 and 2.56 Å, 5 P at 2.74 to 3.32 Å and 8 Y at 3.36 to 3.81 Å", "Y11 and Y15": "1 C at 2.35 to 2.36 Å, 5 P at 2.73 to 3.17 Å and 4 Y at 3.34 to 3.52 Å", "Y12": "2 C at 2.46 and 2.63 Å, 5 P at 2.73 to 3.35 Å and 3 Y (1 at 3.31, 1 at 3.47 and 1 at 3.52 Å)", "Y13": "3 C (1 at 2.55, 1 at 2.56 and 1 at 2.67 Å), 4 P (2 at 2.70 to 2.81 and 2 at 3.22 to 3.28 Å) and 7 Y at 3.32 to 3.70 Å", "Y14": "2 C at 2.47 and 2.50 Å (83° apart), 4 P (3 at 2.77 to 2.80 and 1 at 3.19 Å) and 4 Y at 3.19 to 3.42 Å", "Y16": "4 C at 2.42 to 2.78 Å, 4 P (1 at 2.77, 1 at 3.21 and 2 at 3.33 Å) and 9 Y at 3.37 to 3.89 Å", "C1": "1 C at 1.42 Å and 5 Y at 2.39 to 2.70 Å", "C2, C3, C4, C6 and C8": "1 C at 1.40 to 1.43 Å and 6 Y at 2.40 to 2.98 Å", "C5 and C7": "1 C at 1.40 to 1.41 Å and 6 Y (4 at 2.35 to 2.58 and 2 at 3.07 to 3.15 Å)", "P1, P4 and P7": "8 Y at 2.70 to 3.56 Å", "P2, P5 and P6": "8 Y at 2.73 to 3.35 Å", "P3": "8 Y (4 at 2.76 to 2.78 and 4 at 3.15 to 3.28 Å)", "P8": "8 Y (4 at 2.73 to 2.79 and 4 at 3.21 to 3.46 Å)"}, "lowest_mixture_of_other_formulas": [{"formula": "YP", "space_group": "Fm-3m", "share_of_atoms": 0.5, "formation_energy_eV_per_atom": -1.872, "structure_is_from": "the Materials Project"}, {"formula": "Y3C4", "space_group": "P4/mnc", "share_of_atoms": 0.35, "formation_energy_eV_per_atom": -0.475, "structure_is_from": "the Materials Project"}, {"formula": "Y2C", "space_group": "R-3m", "share_of_atoms": 0.15, "formation_energy_eV_per_atom": -0.418, "structure_is_from": "the Materials Project"}], "energy_above_that_mixture_meV_per_atom": 74}, "notes_on_the_results": {"notes": ["Its formula gives only the ratio of its atoms. Judged by their distances, some form C2 groups.", "Through its 1 to 6 C and 3 to 5 P, each Y shares faces with 3 to 10 Y, edges with 3 to 8 Y, and corners with 9 to 14 Y.", "The formation energy is relative to hcp Y (ferromagnetic in r²SCAN, unlike the real metal; the moments lower that metal by about 40 meV per Y atom), graphite and black P (measured enthalpies usually start from red P or else from white P, which lies higher).", "The relaxed crystal is itself among the listed phases, one built by analogy with a form of La₂CP.", "No lower state came from starting with parallel spins."]}, "run_times": {"relaxation_and_ground_state": ["The learned potential PET-MAD, first guess at the structure, which DFT may not use (32 atoms): 14 s on 4 vCPUs (AMD EPYC).", "r²SCAN single point, 5 runs (32 atoms): from 32 s (54 k-points, light settings) to 1.9 min (144 k-points) on 16 vCPUs (Intel Xeon), summing to 5.7 min.", "r²SCAN relaxation (32 atoms, 72 k-points, 8 steps): 3.0 min on 16 vCPUs (Intel Xeon).", "r²SCAN single point with band energies (32 atoms, 90 k-points, bands at 214 k-points): 2.7 min on 16 vCPUs (Intel Xeon).", "Together these used 3.1 vCPU-hours."]}}